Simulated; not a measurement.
{"formula": "Hg2As3Br", "space_group": "C2/c", "property": "point defect", "of": {"defect": "Br vacancy"}, "method": {"name": "DD-RSH-CAM supercell at one k-point, with the atoms held where r²SCAN+rVV10 left them after a search in PBEsol, and corrected for its size", "program": "VASP 6.6.1, with our DFT code for the band gap and the permittivities, and pydefect 0.10.1 for the correction", "known_error": "Seven anion vacancies' levels were 0.2 eV from measured ones on average."}, "notes": ["Charges from +3 to −1 were calculated, in a supercell of 48 atoms whose images lie 10.6 Å apart. There, at one mean-value k-point, away from Γ, VASP relaxed ten defect structures with PBEsol, and then, with r²SCAN+rVV10, the best at each charge that the defect held. A relaxation stops, often at its first step in the second functional, once it is predicted to gain under 4 meV more in the first or 8 meV in the second, and that gain is counted. One that runs out of steps may have up to 50 meV left. The size correction (after Kumagai and Oba) uses a static permittivity of 18 to 21 by axis.", "A shallow level's depth isn't the hybrid's own, since the model takes its mass and permittivity from the study in r²SCAN.", "The remaining notes are on the crystal's structure and ground state.", "Without spin–orbit coupling, a narrow gap in r²SCAN+rVV10 of a compound of Sb, Te, Hg or Tl can be too wide as well as too narrow."], "caution": "Some of these results are doubtful; see the notes after them.", "structure": {"cell": {"a": 8.121, "b": 9.32, "c": 8.171, "beta": 99.25}, "sites": [["Hg", "8f", 0.2213, 0.1321, 0.1538], ["As", "4e", 0, 0.295, 0.25], ["As", "8f", 0.1292, 0.4387, 0.4855], ["Br", "4e", 0, 0.8653, 0.25]], "relaxed_in": "r²SCAN+rVV10", "starting_structure": "a calculated one from the Materials Project"}, "values": {"host_band_gap_eV": 1.46, "stable_charges": [1, 0], "transition_levels": [{"charges": "+1/0", "above_valence_band_eV": 1.45, "below_conduction_band_eV": 0.01, "kind": "shallow donor"}]}, "ground_state": {"method": "r²SCAN+rVV10", "program": "our DFT code", "energy_above_hull_meV_per_atom": 0, "magnetic_order": "none"}, "notes_on_the_results": {"notes": ["VASP then ran DD-RSH-CAM on two of the defect's structures and on the perfect cell, with the atoms held. Those are the states that were stable in r²SCAN or might become so, and the hybrid hasn't tested any other charge. The valence-band top is the perfect cell's highest level, moved by r²SCAN's step from its k-point to the true top, and the gap of 1.5 eV is DD-RSH-CAM's by our DFT code. These values leave out spin–orbit coupling, which hardly changes the ground state's gap. DD-RSH-CAM's share of exact exchange falls from 100% at short range to 8% at long range, which is the inverse of the crystal's electronic permittivity, and is half way between at 0.4 Å.", "As the Fermi level rises through the gap, the defect's charge goes from +1 to 0. (+1/0) is shallow: no deeper state of its electron was found, and a hydrogen-like model with a calculated band mass of 0.38 free-electron masses binds it by roughly 0.014 eV. No negative state was found to be stable in the gap.", "Counting from the valence-band top, the study from r²SCAN+rVV10's energies, in HSE06's gap of 1.5 eV, has (+1/0) shallow, about 0.014 eV from the conduction-band bottom by a hydrogen-like model.", "At a charge of +1, its 6 nearest Hg (at first 3.15 to 3.49 Å away) move about 0.1 Å outwards, and its 2 nearest As (at first 3.81 Å away) move about 0.05 Å inwards.", "In DD-RSH-CAM some of the charge is in a band at a charge of 0, so that state is left out.", "These further numbers aren't settled. A state at a charge of 0 isn't counted, since some of the charge is in a band. If it is counted, then by DD-RSH-CAM's own states, at +1 and 0, (+1/0) lies 0.09 eV inside the conduction band. The energy of so spread an electron depends on the cell. At its one k-point, the perfect crystal's lowest empty level lies 0.47 eV above the conduction-band bottom, and the electron gains up to 0.15 eV by exchange with itself.", "The remaining notes are on the crystal's structure and ground state.", "Learned potentials relaxed some other structures of this formula and put them higher, and DFT didn't calculate them, so one may still be lower."]}, "run_times": {"this_property": ["Our DFT code, r²SCAN DFPT permittivity and Born charges with their ground state (12 atoms, 75 k-points, further k-points of its own for the field's response): 1.8 min on 16 vCPUs (AMD EPYC).", "Our DFT code, RPA@r²SCAN dielectric matrix at one q-point with its ground state (12 atoms, 2 k-points, 1,273 empty bands, 150 eV screening cutoff): 1.9 min on 16 vCPUs (Intel Xeon).", "Our DFT code, DD-RSH-CAM single point (12 atoms, 63 k-points): 4.3 min on 16 vCPUs (Intel Xeon).", "Our DFT code, DD-RSH-CAM's screened stand-in single point with band energies (12 atoms, 63 k-points, bands at 8 k-points): 16 min on 16 vCPUs (Intel Xeon).", "Our DFT code, r²SCAN single point, 2 runs (12 atoms): 11 s (32 k-points) and 27 s (147 k-points) on 4 vCPUs (AMD EPYC).", "Our DFT code, r²SCAN single point with band energies, 3 runs (12 atoms, 32 k-points): from 8 s (bands at 55 k-points) to 11 s (bands at 72 k-points) on 16 vCPUs (AMD EPYC), summing to 28 s.", "Our DFT code, HSE06 single point with band energies (12 atoms, 63 k-points, bands at 8 k-points): 3.6 min on 16 vCPUs (AMD EPYC).", "Our DFT code, r²SCAN single point with band energies (12 atoms, 75 k-points, bands at 4 k-points): 18 s on 4 vCPUs (Intel Xeon).", "Our DFT code, r²SCAN DFPT Γ-point phonons, permittivity and Born charges with their ground state (12 atoms, 75 k-points, further k-points of its own for the field's response): 3.1 min on 16 vCPUs (Intel Xeon).", "pydefect, finite-size charge corrections, 10 runs: 2 to 3 s each on 4 vCPUs (AMD EPYC), summing to 28 s.", "Its runs, timed or not, include those on the perfect crystal, and the semilocal search for the defect's structures."]}}